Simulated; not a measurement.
{"formula": "Ca2Rh5AlSi2", "space_group": "P4/mbm", "property": "optical response and colour of a metal", "method": {"name": "r²SCAN", "program": "dft", "known_error": "In our tests on 21 metals, its reflectance near 633 nm missed the measured one by 4 percentage points in the median, but by 19 to 28 in copper, TiN and AuAl₂, and in an earlier test by 38 in VN."}, "notes": ["The spectrum is that of independent particles, without local fields or spin–orbit coupling. The free electrons' damping isn't calculated, but taken as 0.1 eV. The transitions between bands are smeared by 0.1 eV, and their lifetimes, which would smooth peaks and dips, are left out.", "A reflectance is a flat surface's at normal incidence, and the colour is that of its mirror reflection in daylight. They and ε are means over polarisations. The film is free-standing and has that mean ε, and the sunlight is AM1.5G. The sphere is far smaller than the wavelength, and a value for a range is a mean over photon energy.", "The lowest plasmon is taken as the first energy at which ε₁ rises through zero with an ε₂ under 2, or under 5 if that zero is sharp. The strongest peak of energy loss can lie far higher. Over 8 eV ε₁ often grazes zero, so the plasmon can be many eV wide, and another zero could have counted. Its energy hasn't been tested against measurement."], "values": {"unscreened_plasma_energy_of_free_electrons_eV": 2.93, "least_unscreened_plasma_energy_over_polarisations_eV": 2.69, "polarisation_of_plasmon_and_onset": "along c", "lowest_plasmon_eV": 13.39, "interband_onset_eV": null, "reflectance_percent": {"450 nm": 42, "550 nm": 51, "633 nm": 54, "650 nm": 53}, "permittivity_at_633_nm": {"ε1": 1.3, "ε2": 19}, "interband_ε2": {"0.5 eV": 44, "0.75 eV": 43, "1 eV": 30, "1.25 eV": 22, "1.5 eV": 20, "2 eV": 19, "3 eV": 9.3, "5 eV": 7.7}, "colour_CIELAB": {"L*": 77, "a*": 1, "b*": 9, "C*": 9}, "sunlight_absorbed_by_an_opaque_piece_percent": 47, "daylight_through_a_10_nm_film_percent": 29, "width_of_hyperbolic_range_eV": 0.0, "absorption_of_a_small_sphere_in_water_um2_per_um3": {"400 to 700 nm": 20, "700 to 1350 nm": 6.1}, "mean_interband_ε2_from_800_to_2500_nm": 31}, "structure": {"cell": {"a": 9.965, "c": 3.166}, "sites": [["Ca", "4g", 0.173, 0.673, 0], ["Rh", "2c", 0, 0.5, 0.5], ["Rh", "8j", 0.0677, 0.2067, 0.5], ["Al", "2a", 0, 0, 0], ["Si", "4g", 0.3724, 0.8724, 0]], "relaxed_in": "r²SCAN", "starting_structure": "a calculated one from the Alexandria database"}, "ground_state": {"method": "r²SCAN", "program": "dft", "energy_above_hull_meV_per_atom": 41, "magnetic_order": "none"}, "notes_on_the_results": {"notes": ["The free electrons' plasma energy is 2.93 eV (2.7 across c and 3.4 along c). The plasmon is given for light polarised along c, where the crystal conducts best. That polarisation's ε₁ first rises through zero at 0.44 eV, but with an ε₂ of 45 that is too damped to count as a plasmon. The lowest zero that is sharp, or has little loss, is the plasmon at 13.39 eV.", "Up to 8 eV, the mean ε₂ of the transitions between bands has a local peak of 8.7 at 5.6 eV. For light polarised along c, the ε₂ of the transitions between bands is already over 1 at 0.3 eV, the lowest energy that is looked at, so no onset is given. A clear window, in which it stays under 1 just above the plasmon, is looked for only where the plasmon lies under 5 eV.", "At 633 nm, by axis, ε is −3.7 + 19i across c and 11 + 21i along c. Depending on the polarisation, it reflects 57% across c and 49% along c, a contrast of 7 points by the unrounded values.", "Between 0.5 and 5 eV, a small sphere of it in water absorbs with its most prominent peak at 3.64 eV, where its cross-section for each volume is 36 μm² per μm³ and ε is 0.81 + 8.3i for the polarisation that absorbs most. By 5 eV that cross-section has risen further, to 44. The sphere's plasmon needs ε₁ near −3.5 and a small ε₂.", "From 0.67 eV to 1.40 eV, ε₁ is negative for one polarisation and positive for another, and that is the widest of several such stretches. But to count as hyperbolic it has to be larger in size than ε₂ in both, and no such range is 0.05 eV wide. Within that stretch it comes nearest at 1.24 eV, where ε is 4.3 + 26i across c and −5.5 + 16i along c."]}, "run_times": {"this_property": ["r²SCAN single point with independent-particle optics (20 atoms, 180 k-points, 90-point k-mesh for the optics, 283 bands, k·p interpolation between the k-points): 3.4 min on 4 vCPUs (Intel Xeon)."]}}